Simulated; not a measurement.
{"formula": "SrMgF4", "space_group": "Cmcm", "property": "lattice thermal conductivity", "of": {"temperature_K": 300}, "method": {"name": "harmonic phonons by finite displacements in r²SCAN", "program": "Our DFT code for the forces and phonopy 4.13 for the interpolation, with our own scripts for the force constants and sums", "known_error": "In our tests of r²SCAN, 11 of 136 crystals with a measured structure had an imaginary mode, and in 7 crystals whose lowest mode was at 20i to 73i cm⁻¹, VASP's lay within 9 cm⁻¹ of it."}, "notes": ["The remaining notes are on the crystal's structure and ground state.", "A real form can lie above another if it is made at high pressure or temperature. DFT can also misrank two forms, as r²SCAN puts rutile above anatase, and hcp Co above bcc.", "The gap of a halide in r²SCAN is typically 25 to 35% too narrow, by our tests."], "caution": "Some of these results are doubtful; see the notes after them.", "values": {"conductivity_W_per_m_K": null}, "structure": {"cell": {"a": 4.031, "b": 14.581, "c": 5.511}, "sites": [["Sr", "4c", 0, 0.3358, 0.25], ["Mg", "4c", 0, 0.0904, 0.25], ["F", "4a", 0, 0, 0], ["F", "4c", 0, 0.6, 0.25], ["F", "8f", 0, 0.1873, 0.0014]], "relaxed_in": "r²SCAN", "starting_structure": "a calculated one from the Materials Project"}, "ground_state": {"method": "r²SCAN", "program": "our DFT code", "energy_above_hull_meV_per_atom": 54, "magnetic_order": "none"}, "notes_on_the_results": {"notes": ["No conductivity was calculated, since the Boltzmann equation needs every phonon to be real.", "There are imaginary modes at 4 of the 6 wavevectors that were calculated. The lowest calculated mode is 112i cm⁻¹ at Γ. It has 91% of its kinetic energy on F. F moves furthest. So the crystal would distort at 0 K, unless zero-point motion prevents it. Heat can make such a structure stable, which harmonic phonons can't show.", "The remaining notes are on the crystal's structure and ground state.", "Another structure of this formula, a measured one (COD 2012071) in space group P2_1, lies 38 meV per atom below the crystal."]}, "run_times": {"this_property": ["Our DFT code, r²SCAN single point, 15 runs (12 atoms, 80 k-points): 14 to 20 s each on 4 vCPUs (AMD EPYC), summing to 4.3 min.", "Our DFT code, r²SCAN single point, 41 runs (24 atoms, 40 k-points): 9 to 17 s each on 16 vCPUs (AMD EPYC), summing to 8.1 min.", "Our DFT code, r²SCAN DFPT permittivity and Born charges with their ground state (12 atoms, 60 k-points, further k-points of its own for the field's response): 6 s on 16 vCPUs (AMD EPYC).", "phonopy, phonon spectrum and thermal properties from given force constants (12 atoms): 9 s on 4 vCPUs (Intel Xeon).", "phonopy, phonon density of states from given force constants (12 atoms): 4 s on 4 vCPUs (Intel Xeon).", "Together these used 2.5 vCPU-hours."]}}